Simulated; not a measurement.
{"material": "amorphous Ge₃₃Te₄₉S₁₈", "nominal_atomic_percent": {"Ge": 33.0, "S": 18.0, "Te": 49.0}, "how_its_cells_were_made": "A learned potential (a NEP) cooled 6 melts of about 100 atoms (starting temperature 1200 K) at 0.7 K/ps, under 0.3 GPa, and another, PET-MAD, annealed them. VASP, in r²SCAN+rVV10 without spin, then relaxed each glass's atoms and volume at 0 K. The melts were cooled under a load, which was chosen to bring six trial glasses near their measured densities. So fast a quench leaves more disorder than a real glass has, and the composition may really crystallise or unmix.", "cell": "Number 6 of 6. One cell's values scatter about the glass's.", "atoms_in_the_cell": {"Ge": 33, "S": 18, "Te": 49}, "structure": {"method": "A learned potential's quench, last relaxed in r²SCAN+rVV10 by our DFT code.", "cubic_cell_side_angstrom": 14.806, "positions_angstrom": {"Ge": [[7.44, 9.86, 14.09], [3.51, 11.31, 14.49], [6.16, 0.12, 9.84], [1.44, 4.37, 5.95], [12.0, 0.04, 0.44], [2.96, 2.17, 11.17], [12.54, 12.88, 7.38], [13.34, 11.26, 14.55], [8.08, 0.39, 0.02], [1.56, 10.71, 2.27], [13.47, 3.86, 10.99], [8.24, 8.12, 10.68], [8.56, 1.48, 11.73], [0.32, 4.36, 14.02], [14.0, 6.92, 5.51], [4.25, 3.93, 3.36], [5.69, 3.16, 1.53], [0.67, 6.71, 11.53], [3.84, 1.58, 13.55], [6.63, 6.71, 4.92], [13.11, 11.33, 10.86], [0.92, 12.96, 12.35], [12.82, 9.27, 7.92], [13.66, 10.77, 4.92], [7.19, 10.06, 5.64], [14.73, 0.39, 13.05], [7.45, 3.44, 4.38], [9.59, 7.37, 14.38], [12.18, 0.49, 5.29], [5.66, 13.21, 6.42], [2.43, 11.88, 5.47], [2.66, 7.55, 4.43], [0.25, 7.73, 0.12]], "S": [[14.27, 5.67, 9.94], [0.32, 5.64, 1.04], [14.72, 8.06, 7.24], [13.08, 4.1, 13.17], [14.02, 4.72, 5.96], [2.65, 12.54, 1.34], [14.11, 11.25, 7.22], [0.59, 12.28, 4.24], [6.61, 12.04, 4.75], [14.03, 7.69, 12.96], [5.34, 3.19, 5.15], [13.76, 9.35, 10.05], [1.86, 5.13, 12.61], [0.55, 7.39, 3.71], [0.41, 11.02, 13.32], [14.68, 12.93, 10.38], [7.43, 4.39, 2.3], [12.49, 0.28, 13.05]], "Te": [[6.24, 6.45, 10.41], [2.75, 8.68, 0.33], [4.47, 7.63, 12.14], [9.84, 13.62, 1.16], [13.76, 13.23, 1.44], [3.58, 14.17, 5.2], [4.47, 6.52, 2.82], [10.63, 0.96, 10.11], [11.26, 5.79, 0.72], [5.97, 11.48, 0.65], [3.66, 9.99, 4.0], [13.92, 1.21, 3.49], [7.09, 0.3, 7.36], [10.41, 2.27, 6.12], [12.22, 2.33, 1.67], [1.23, 1.96, 14.79], [1.8, 3.31, 3.57], [6.14, 0.61, 1.83], [3.42, 0.0, 9.73], [9.23, 2.59, 14.03], [5.01, 11.58, 8.37], [11.63, 7.74, 4.77], [8.78, 1.26, 4.08], [4.93, 3.98, 14.04], [8.12, 8.62, 3.75], [11.19, 3.61, 9.75], [8.63, 4.89, 6.12], [2.94, 6.4, 6.71], [2.25, 11.42, 8.01], [7.61, 10.49, 11.54], [10.57, 5.61, 3.39], [5.58, 8.36, 6.75], [3.49, 12.67, 12.17], [0.27, 1.68, 10.71], [6.72, 2.69, 10.34], [2.33, 8.44, 10.57], [6.98, 7.32, 14.58], [11.48, 12.59, 4.97], [9.44, 8.28, 8.36], [7.17, 14.17, 12.57], [10.31, 7.11, 11.91], [11.1, 12.29, 9.45], [11.4, 11.03, 12.87], [2.34, 2.41, 7.42], [13.33, 9.23, 1.42], [13.84, 0.31, 7.33], [3.42, 4.03, 9.39], [8.83, 10.79, 7.51], [9.8, 9.86, 0.49]]}}, "density": {"method": "The volume that VASP's r²SCAN+rVV10 gave after the learned potential's quench.", "known_error": "It was about 4% under the measured density in 32 chalcogenide glasses and films.", "g_per_cm3": 4.72}, "thermal_conductivity": {"method": "Calculated by the harmonic theory of Allen and Feldman, in r²SCAN+rVV10 without spin, by our plane-wave PAW DFT code. That relaxed the cell's atoms again at its volume, to 0.003 eV/Å, and found its force constants by perturbation theory, at 300 eV and Γ. They were interpolated to 4×4×4 wavevectors. The long-ranged forces of the Born charges are left out in this cell, where the filled and empty levels at that k-point, which may be a defect's, lie within 0.5 eV, and the levels there are smeared by 0.05 eV. A mode's diffusivity sums its couplings to the others by the heat flux, and we gave that sum's delta function a Gaussian's standard deviation of 0.37 meV, which is four spacings of the lower half of the modes. The modes have Bose–Einstein statistics, and the structure is frozen at every temperature. Anharmonicity, the long free paths of sound waves, any electrons' heat and a film's interfaces are left out.", "known_error": "It usually reads low, and it failed its check on changes. For about 35 chalcogenide glasses and films at room temperature, it gave a median of about 0.75 of the measured value, and 0.6 to 1.15 for eight in ten. Most bulk selenides read about 0.7, as did Ge₂Sb₂Te₅, the best-measured film, while one laboratory's films and two Te-rich glasses mostly read high. It followed the changes among bulk Ge–Ga–Se glasses, but among like tellurides it did worse than assuming none. Other temperatures are unchecked, and many such glasses soften or crystallise below 600 K.", "at_300_k_w_per_m_k": 0.125, "along_x_y_and_z_at_300_k_w_per_m_k": [0.13, 0.124, 0.12], "by_temperature_w_per_m_k": {"100 K": 0.116, "150 K": 0.121, "200 K": 0.123, "250 K": 0.124, "300 K": 0.125, "400 K": 0.125, "500 K": 0.126, "600 K": 0.126}}, "run_times": ["r²SCAN+rVV10 relaxation, perturbation theory and Allen–Feldman sums in our DFT code (100 atoms): 900 s on 16 vCPUs (AMD EPYC)."]}